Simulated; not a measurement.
{"material": "amorphous SiO₂/largely crystalline HfO₂ with an oxide layer of 75% Tm and 25% Po", "family": "dipole layers between amorphous silica and largely crystalline hafnia", "design": {"dopant": "Po", "codopant": "Tm", "share": 75}, "added_cations_1e14_per_cm2": {"Po": 1.81, "Tm": 5.44}, "method": "Learned potentials made this structure. NEP89 quenched the two films, and PET-MAD relaxed them, and then, with every mass set to 25 u, melted the middle of the stack at 5000 K, held it at 3200 K for 4.5 ps, cooled it to 1400 K in 9 ps and then to 100 K, and relaxed it. r²SCAN in our DFT code at 500 eV (PAW, Γ point, dipole correction) then relaxed it for up to 12 steps, towards 0.12 eV/Å. Atoms tagged 0 stayed where the potentials put them, and those tagged 2 moved as one body. The undoped stacks' and crystalline oxides' values were calculated beforehand in our DFT code, with the same PAW files. A threshold shift is the vacuum step of a blank, which is the same stack with a layer of HfO₂, less this stack's. The learned potential is poor for open 4f shells, so it melted Lu in place of Tm, and only the DFT relaxation tells the two apart. There Tm is trivalent, with its 4f electrons held in the core, so their levels are left out of the gap.", "check_against_measurements": "This method missed its check: for six elements, differences between mean shifts were 0.32 V off, where 0.25 was allowed and predicting no change gives 0.44. That supports a large change's direction, and not its size. The other quantities are unchecked. No measured shift was compared for Po. No measured shift was compared for Tm.", "limits": "There is no silicon channel, gate metal or fixed charge, and the layer was put at the interface by hand. The potentials have no explicit long-range electrostatics. PET-MAD's energies favour large dipoles more than r²SCAN's do, so it probably exaggerates differences between layers. The slab's free faces can set its gap. The melt's height is fixed by an assumed volume for each oxide, which the added thickness mostly repeats.", "note": "This is one small glass. Its step scatters from glass to glass by 0.6 to 1.2 V, depending on the layer, so only the mean of many is a prediction. A state's shares are as our DFT code divides it among the atoms, and another division would give other shares.", "caution": "Some of these results are doubtful; see the notes after them.", "zero_of_the_shifts": "The blank only adds HfO₂ to HfO₂, which should shift nothing, yet its vacuum step lies 0.26 ± 0.05 V from that of the stack with no layer, for an unknown cause. So the zero of these shifts is unsure by about that much, and those from the blank were mostly more negative than the measured ones.", "threshold_shift_of_all_cells_V": {"mean": -0.529, "standard_error": 0.073, "cells": 125, "mean_from_the_stack_with_no_layer": -0.262}, "r2SCAN": {"vacuum_step_hafnia_less_silica_eV": 0.413, "slab_gap_eV": 2.666, "highest_filled_state_shares": {"O": 0.95, "Si": 0.0, "Hf": 0.05, "Tm": 0.0, "Po": 0.0}, "lowest_empty_state_shares": {"O": 0.52, "Si": 0.46, "Hf": 0.0, "Tm": 0.01, "Po": 0.01}, "threshold_shift_V": -2.799, "largest_force_left_eV_per_angstrom": 0.085, "dopants": {"Po": {"effective_coordination_number": 3.98, "oxygen_bond_angstrom": 2.129, "share_of_its_oxygens_on_Si": 0.62, "share_of_its_oxygens_on_Hf": 0.25}, "Tm": {"effective_coordination_number": 5.08, "oxygen_bond_angstrom": 2.219, "share_of_its_oxygens_on_Si": 0.46, "share_of_its_oxygens_on_Hf": 0.61}}, "Si_O_Si_bridges": 38, "oxygens_on_one_Si": 19, "O_O_bonds": 0}, "structure_from_the_learned_potentials": {"cell_angstrom": [10.5, 10.5, 29.0], "elements": "O Si Si Si O O O Si O O O Si Si O Si O Si Si Si O Si O O Si O O O Si Si O O O O O Si O O Si O O Si O O O O Si O O Si O O O O Si O Si O O O Si Si O O Si O O O O O O O O Hf O O Hf O O O O Hf O O Hf Hf O Hf O O O Hf O Hf O O O O O Hf O Hf O O O Hf O O Hf O O Hf Hf O O Hf O O O O Hf Hf O O O O Hf O Hf O O Hf O O O Hf O O O Hf O Hf O O Hf Tm Po O Tm Tm O Tm O Po Tm O O O O Tm O O O O O O", "tags": "111000111110010001101110010110011100010110000011001010110000011100100001212122111212211222111112212121112212111121222211221111222212112222221121111111111111111111111", "positions_angstrom": [[4.005, 3.615, 9.777], [6.708, 5.279, 14.549], [6.438, 7.348, 9.106], [1.159, 3.825, 5.84], [6.919, 7.622, 5.856], [6.469, 1.469, 6.077], [5.254, 5.488, 15.144], [10.101, 4.282, 11.423], [1.812, 5.237, 16.757], [5.417, 0.79, 9.554], [5.499, 8.511, 9.791], [8.874, 3.632, 6.166], [10.361, 4.846, 8.341], [8.099, 1.214, 15.0], [3.841, 4.795, 5.644], [1.033, 4.197, 7.427], [7.846, 0.888, 6.755], [6.956, 0.934, 9.638], [4.586, 9.819, 9.796], [4.77, 3.497, 5.245], [1.081, 4.297, 14.015], [9.862, 1.035, 9.788], [0.982, 5.922, 14.213], [8.081, 8.376, 6.74], [1.217, 0.791, 8.077], [10.354, 3.598, 14.748], [1.856, 8.238, 7.258], [9.282, 1.359, 11.251], [0.502, 10.496, 9.256], [8.982, 2.022, 6.459], [10.392, 9.069, 8.709], [9.153, 5.547, 11.696], [7.426, 7.339, 17.855], [7.189, 3.695, 14.523], [2.26, 1.358, 6.974], [3.602, 4.779, 7.243], [3.718, 9.927, 8.467], [0.819, 10.246, 15.919], [2.317, 4.683, 5.052], [10.422, 4.218, 9.82], [3.391, 8.854, 15.292], [7.567, 8.204, 8.299], [1.594, 2.268, 5.825], [10.159, 4.002, 5.214], [4.715, 6.122, 5.322], [6.066, 3.047, 6.128], [6.903, 5.862, 13.023], [4.003, 10.202, 11.208], [0.318, 7.854, 7.733], [0.245, 6.421, 8.507], [7.823, 5.788, 15.632], [8.157, 9.908, 6.198], [2.554, 3.64, 14.504], [4.162, 3.597, 8.185], [0.952, 4.156, 12.334], [7.867, 6.571, 11.898], [7.372, 3.883, 5.604], [3.384, 2.216, 7.786], [7.768, 0.681, 8.34], [3.17, 9.232, 7.091], [5.41, 7.195, 6.332], [7.632, 1.167, 11.008], [7.079, 6.547, 10.364], [8.341, 7.036, 16.531], [5.585, 6.609, 7.847], [2.811, 0.039, 6.198], [1.546, 10.342, 10.447], [9.612, 7.793, 6.612], [8.996, 4.578, 7.488], [4.389, 8.449, 6.4], [5.712, 3.369, 7.7], [4.398, 0.43, 17.93], [4.188, 0.002, 23.52], [4.345, 1.969, 19.923], [5.66, 0.004, 22.135], [5.83, 1.821, 18.495], [2.895, 8.76, 23.892], [8.18, 7.002, 21.94], [9.752, 0.274, 12.316], [8.315, 8.017, 12.384], [0.431, 1.66, 18.683], [8.183, 3.503, 21.942], [4.34, 8.954, 19.738], [4.188, 3.503, 23.522], [6.772, 5.256, 22.426], [6.982, 0.158, 18.244], [0.623, 5.047, 18.488], [5.655, 7.004, 22.133], [0.089, 1.753, 23.943], [0.088, 8.754, 23.945], [8.244, 10.468, 19.815], [9.441, 1.876, 20.042], [3.257, 0.142, 19.771], [9.487, 8.383, 19.871], [4.424, 7.254, 17.958], [2.934, 0.004, 21.934], [5.336, 8.752, 23.948], [1.874, 8.815, 20.332], [9.44, 3.503, 23.523], [6.582, 10.447, 13.332], [1.521, 5.258, 22.421], [2.372, 0.992, 12.842], [7.006, 5.208, 20.305], [9.873, 3.403, 18.007], [1.525, 1.755, 22.419], [0.404, 7.006, 22.13], [9.402, 5.398, 19.552], [6.775, 1.753, 22.428], [6.951, 1.783, 20.254], [1.745, 1.734, 20.335], [1.007, 6.821, 15.943], [8.016, 6.96, 19.828], [5.66, 3.504, 22.136], [0.542, 8.826, 16.687], [1.524, 8.756, 22.418], [0.409, 0.005, 22.129], [0.086, 5.255, 23.945], [5.333, 5.254, 23.948], [4.472, 3.282, 17.218], [3.089, 3.557, 19.871], [9.438, 7.004, 23.522], [8.186, 10.497, 21.942], [4.915, 9.2, 15.576], [5.122, 2.018, 12.443], [1.778, 0.032, 18.436], [0.561, 8.856, 18.791], [2.932, 3.506, 21.938], [9.442, 0.001, 23.522], [8.146, 5.256, 23.896], [8.149, 1.756, 23.897], [8.31, 3.576, 19.665], [2.892, 5.259, 23.892], [7.293, 3.133, 17.946], [7.012, 8.758, 20.287], [6.773, 8.754, 22.426], [2.928, 7.013, 21.936], [0.407, 3.506, 22.13], [2.896, 1.756, 23.891], [4.185, 7.005, 23.521], [5.336, 1.753, 23.948], [3.307, 7.179, 19.664], [3.974, 5.226, 19.31], [8.146, 8.753, 23.898], [6.484, 1.896, 14.027], [3.577, 2.06, 11.176], [1.282, 9.831, 12.549], [1.869, 3.229, 18.291], [8.411, 9.575, 13.936], [5.556, 9.044, 17.79], [8.436, 8.328, 15.605], [8.912, 2.893, 16.02], [2.469, 10.189, 15.736], [3.133, 2.243, 16.055], [4.037, 5.545, 16.84], [1.568, 5.016, 20.277], [3.097, 8.853, 13.663], [0.199, 9.9, 14.441], [9.758, 10.456, 18.513], [4.523, 10.421, 13.306], [4.783, 1.518, 15.025], [9.299, 2.885, 11.709], [0.367, 1.2, 16.473], [9.814, 6.427, 17.052], [2.899, 7.451, 15.863], [1.564, 7.046, 18.513]]}, "structure_after_r2SCAN": {"cell_angstrom": [10.5, 10.5, 29.0], "elements": "O Si Si Si O O O Si O O O Si Si O Si O Si Si Si O Si O O Si O O O Si Si O O O O O Si O O Si O O Si O O O O Si O O Si O O O O Si O Si O O O Si Si O O Si O O O O O O O O Hf O O Hf O O O O Hf O O Hf Hf O Hf O O O Hf O Hf O O O O O Hf O Hf O O O Hf O O Hf O O Hf Hf O O Hf O O O O Hf Hf O O O O Hf O Hf O O Hf O O O Hf O O O Hf O Hf O O Hf Tm Po O Tm Tm O Tm O Po Tm O O O O Tm O O O O O O", "tags": "111000111110010001101110010110011100010110000011001010110000011100100001212122111212211222111112212121112212111121222211221111222212112222221121111111111111111111111", "positions_angstrom": [[3.956, 3.599, 9.765], [6.568, 5.232, 14.379], [6.44, 7.333, 9.094], [1.159, 3.825, 5.84], [6.919, 7.622, 5.856], [6.469, 1.469, 6.077], [5.138, 5.485, 15.002], [10.094, 4.268, 11.401], [1.577, 5.133, 16.572], [5.411, 0.702, 9.567], [5.486, 8.465, 9.784], [8.874, 3.632, 6.166], [10.361, 4.846, 8.341], [7.955, 1.202, 14.782], [3.841, 4.795, 5.644], [1.033, 4.197, 7.427], [7.846, 0.888, 6.755], [6.929, 0.949, 9.624], [4.564, 9.763, 9.806], [4.77, 3.497, 5.245], [1.024, 4.23, 13.935], [9.8, 1.067, 9.729], [0.887, 5.864, 14.043], [8.081, 8.376, 6.74], [1.217, 0.791, 8.077], [10.22, 3.567, 14.57], [1.856, 8.238, 7.258], [9.241, 1.372, 11.214], [0.461, 10.529, 9.244], [8.982, 2.022, 6.459], [10.392, 9.069, 8.709], [9.149, 5.53, 11.676], [7.196, 7.238, 17.606], [6.979, 3.646, 14.211], [2.26, 1.358, 6.974], [3.602, 4.779, 7.243], [3.718, 9.927, 8.467], [0.686, 10.132, 15.761], [2.317, 4.683, 5.052], [10.412, 4.197, 9.797], [3.225, 8.676, 15.132], [7.567, 8.204, 8.299], [1.594, 2.268, 5.825], [10.159, 4.002, 5.214], [4.715, 6.122, 5.322], [6.066, 3.047, 6.128], [6.845, 5.943, 12.929], [3.873, 10.075, 11.172], [0.318, 7.854, 7.733], [0.245, 6.421, 8.507], [7.726, 5.549, 15.514], [8.157, 9.908, 6.198], [2.44, 3.551, 14.478], [4.162, 3.597, 8.185], [0.982, 4.079, 12.238], [7.865, 6.57, 11.818], [7.372, 3.883, 5.604], [3.384, 2.216, 7.786], [7.768, 0.681, 8.34], [3.17, 9.232, 7.091], [5.41, 7.195, 6.332], [7.584, 1.274, 10.983], [7.092, 6.485, 10.295], [8.159, 6.899, 16.335], [5.585, 6.609, 7.847], [2.811, 0.039, 6.198], [1.498, 10.515, 10.45], [9.612, 7.793, 6.612], [8.996, 4.578, 7.488], [4.389, 8.449, 6.4], [5.712, 3.369, 7.7], [4.148, 0.354, 17.683], [3.896, -0.103, 23.274], [4.087, 1.868, 19.692], [5.368, -0.102, 21.89], [5.594, 1.738, 18.267], [2.603, 8.655, 23.647], [7.888, 6.896, 21.695], [9.668, 0.23, 12.217], [8.328, 8.042, 12.196], [0.179, 1.554, 18.437], [7.892, 3.397, 21.696], [4.064, 8.879, 19.531], [3.896, 3.398, 23.277], [6.48, 5.15, 22.181], [6.763, 0.093, 17.991], [0.367, 4.941, 18.266], [5.363, 6.899, 21.887], [-0.203, 1.647, 23.698], [-0.204, 8.649, 23.7], [7.999, 10.369, 19.571], [9.176, 1.771, 19.784], [2.987, 0.057, 19.553], [9.206, 8.299, 19.651], [4.222, 7.144, 17.797], [2.643, -0.101, 21.689], [5.044, 8.646, 23.702], [1.607, 8.715, 20.102], [9.148, 3.397, 23.278], [6.434, 10.37, 13.127], [1.23, 5.152, 22.175], [2.259, 0.86, 12.872], [6.73, 5.104, 20.047], [9.641, 3.315, 17.777], [1.233, 1.65, 22.174], [0.112, 6.901, 21.884], [9.137, 5.307, 19.323], [6.483, 1.648, 22.182], [6.685, 1.691, 20.013], [1.468, 1.637, 20.084], [0.816, 6.736, 15.786], [7.75, 6.851, 19.605], [5.368, 3.399, 21.89], [0.339, 8.721, 16.497], [1.232, 8.65, 22.173], [0.117, -0.1, 21.884], [-0.206, 5.149, 23.7], [5.041, 5.149, 23.703], [4.293, 3.183, 17.035], [2.824, 3.436, 19.643], [9.146, 6.898, 23.277], [7.894, 10.392, 21.697], [4.745, 9.058, 15.37], [4.908, 1.917, 12.285], [1.531, -0.09, 18.199], [0.296, 8.74, 18.592], [2.641, 3.4, 21.693], [9.151, -0.104, 23.276], [7.854, 5.15, 23.651], [7.857, 1.65, 23.652], [8.052, 3.484, 19.45], [2.601, 5.154, 23.646], [7.057, 3.05, 17.712], [6.711, 8.658, 19.983], [6.481, 8.648, 22.18], [2.636, 6.908, 21.691], [0.115, 3.4, 21.885], [2.604, 1.651, 23.646], [3.893, 6.9, 23.275], [5.044, 1.648, 23.703], [3.049, 7.09, 19.458], [3.682, 5.117, 19.081], [7.854, 8.648, 23.653], [6.309, 1.82, 13.804], [3.307, 1.99, 11.117], [1.195, 9.719, 12.467], [1.675, 3.065, 18.005], [8.29, 9.568, 13.799], [5.363, 8.923, 17.691], [8.258, 8.133, 15.336], [8.654, 2.97, 15.787], [2.328, 10.024, 15.559], [2.984, 2.072, 15.968], [3.835, 5.426, 16.677], [1.286, 4.879, 20.033], [2.913, 8.67, 13.5], [0.08, 9.751, 14.275], [9.514, 10.349, 18.266], [4.373, 10.293, 13.28], [4.674, 1.427, 14.89], [9.295, 2.882, 11.691], [0.247, 1.102, 16.238], [9.626, 6.361, 16.905], [2.732, 7.295, 15.718], [1.335, 6.951, 18.286]]}, "notes_on_the_results": {"known_limit": "Where our DFT code holds a lanthanide's 4f shell in the core, it uses pslibrary's PAW files with an added f projector. That projector was set by agreement with VASP, so a repeat in VASP isn't wholly independent. "}, "run_times": ["melt and quench of 2 cells with the learned potential PET-MAD, 64 runs (165 atoms): 2,279 to 7,648 s each on 4 vCPUs (AMD EPYC, Intel Xeon).", "r²SCAN relaxation in our DFT code, 127 runs (165 atoms): 363 to 1,879 s each on 16 vCPUs (AMD EPYC, Intel Xeon).", "HSE06 single point in our DFT code, 4 runs (165 atoms): 775 to 1,304 s each on 16 vCPUs (AMD EPYC, Intel Xeon)."]}